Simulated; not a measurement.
{"material": "amorphous SiO₂/largely crystalline HfO₂ with an oxide layer of 75% V and 25% Y", "family": "dipole layers between amorphous silica and largely crystalline hafnia", "design": {"dopant": "V", "codopant": "Y", "share": 25}, "added_cations_1e14_per_cm2": {"V": 5.44, "Y": 1.81}, "method": "Learned potentials made this structure. NEP89 quenched the two films, and PET-MAD relaxed them, and then, with every mass set to 25 u, melted the middle of the stack at 5000 K, held it at 3200 K for 4.5 ps, cooled it to 1400 K in 9 ps and then to 100 K, and relaxed it. r²SCAN at 500 eV (PAW, Γ point, dipole correction) then relaxed it for up to 12 steps, towards 0.12 eV/Å. Atoms tagged 0 stayed where the potentials put them, and those tagged 2 moved as one body. The undoped stacks' and crystalline oxides' values were calculated beforehand in the DFT code, with the same PAW files. A threshold shift is the vacuum step of a blank, which is the same stack with a layer of HfO₂, less this stack's.", "check_against_measurements": "This method missed its check: for six elements, differences between mean shifts were 0.32 V off, where 0.25 was allowed and predicting no change gives 0.44. That supports a large change's direction, and not its size. The other quantities are unchecked. No measured shift was compared for V. Measured with Y alone, in other stacks: −0.14 V for 0.1 nm of its oxide, and −0.22 V for 0.7 nm (Zheng et al., IEEE Transactions on Electron Devices, 2022).", "limits": "There is no silicon channel, gate metal or fixed charge, and the layer was put at the interface by hand. The potentials have no explicit long-range electrostatics. PET-MAD's energies favour large dipoles more than r²SCAN's do, so it probably exaggerates differences between layers. The slab's free faces can set its gap. The melt's height is fixed by an assumed volume for each oxide, which the added thickness mostly repeats.", "note": "This is one small glass. Its step scatters from glass to glass by 0.6 to 1.2 V, depending on the layer, so only the mean of many is a prediction. A state's shares are as the DFT code divides it among the atoms, and another division would give other shares.", "zero_of_the_shifts": "The blank only adds HfO₂ to HfO₂, which should shift nothing, yet its vacuum step lies 0.26 ± 0.05 V from that of the stack with no layer, for an unknown cause. So the zero of these shifts is unsure by about that much, and those from the blank were mostly more negative than the measured ones.", "threshold_shift_of_all_cells_V": {"mean": -0.318, "standard_error": 0.074, "cells": 126, "mean_from_the_stack_with_no_layer": -0.05}, "r2SCAN": {"vacuum_step_hafnia_less_silica_eV": -1.881, "slab_gap_eV": 2.235, "highest_filled_state_shares": {"Si": 0.0, "O": 0.95, "Hf": 0.05, "Y": 0.0, "V": 0.0}, "lowest_empty_state_shares": {"Si": 0.0, "O": 0.27, "Hf": 0.03, "Y": 0.0, "V": 0.7}, "threshold_shift_V": 0.028, "largest_force_left_eV_per_angstrom": 0.249, "dopants": {"V": {"effective_coordination_number": 3.89, "oxygen_bond_angstrom": 1.728, "share_of_its_oxygens_on_Si": 0.09, "share_of_its_oxygens_on_Hf": 0.64}, "Y": {"effective_coordination_number": 6.02, "oxygen_bond_angstrom": 2.316, "share_of_its_oxygens_on_Si": 0.0, "share_of_its_oxygens_on_Hf": 0.73}}, "Si_O_Si_bridges": 47, "oxygens_on_one_Si": 2, "O_O_bonds": 0}, "structure_from_the_learned_potentials": {"cell_angstrom": [10.5, 10.5, 30.0], "elements": "Si Si Si O O O O O Si O O O O O O O O O Si O Si O O O Si O O O O O Si O Si O O Si Si O Si Si Si O O O Si O O O Si O O Si O Si Si O O O O O O O O Si O O O Si Si O Si Si Hf O O Hf Hf O Hf O O O O O O Hf O Hf O Hf Hf O O Hf Hf O O O O Hf O O Hf O O O O Hf Hf Hf O Hf O O O O O Hf O O O O O Hf O Hf Hf O Hf O O O Hf O Hf O O O O O Hf O O O O Y V V O O O O O V O O O O O V O Y V O V O O O O O", "tags": "10100011001001011011010010101011010110001111011001101101000110010101100012212221222112122222121212221112112111221111212111212122111122222121112111111111111111111111111111", "positions_angstrom": [[5.785, 7.749, 11.378], [5.356, 6.507, 5.945], [5.539, 1.606, 9.27], [4.18, 5.397, 5.784], [1.628, 4.806, 5.712], [1.114, 8.47, 7.879], [4.68, 2.451, 10.332], [5.061, 4.057, 12.274], [8.049, 5.33, 6.156], [6.78, 2.412, 8.609], [0.446, 1.457, 12.461], [6.089, 2.103, 6.092], [2.906, 4.525, 8.008], [3.12, 2.073, 12.428], [0.042, 10.028, 6.08], [8.115, 0.567, 12.164], [6.68, 6.322, 11.409], [6.75, 5.894, 5.351], [3.3, 5.51, 9.215], [6.27, 9.134, 12.085], [1.043, 8.726, 6.286], [5.499, 8.131, 9.829], [2.514, 9.02, 5.727], [9.442, 9.755, 8.413], [0.466, 1.805, 9.554], [4.476, 9.098, 7.631], [4.488, 6.86, 11.967], [7.927, 3.803, 6.665], [2.215, 10.044, 12.261], [8.487, 1.21, 6.862], [9.769, 4.193, 10.71], [1.851, 1.275, 10.238], [0.017, 8.71, 9.036], [10.498, 5.312, 11.634], [3.513, 2.834, 6.071], [1.924, 1.114, 11.86], [9.368, 1.61, 11.896], [0.571, 7.324, 5.626], [4.574, 1.642, 6.444], [4.758, 7.742, 8.465], [4.627, 2.494, 11.944], [8.925, 3.184, 11.641], [6.225, 0.394, 10.131], [5.645, 1.335, 12.501], [0.358, 5.767, 6.065], [0.391, 3.399, 9.834], [0.576, 9.172, 10.487], [5.62, 6.753, 7.527], [9.351, 6.058, 8.591], [2.238, 5.37, 10.393], [8.842, 4.946, 9.631], [4.083, 9.208, 6.05], [4.749, 5.192, 9.9], [1.536, 5.789, 11.76], [9.804, 0.37, 7.284], [9.704, 7.375, 9.415], [4.896, 7.964, 5.325], [0.142, 5.61, 7.686], [4.504, 1.344, 8.049], [9.688, 1.174, 10.32], [2.206, 4.954, 13.008], [0.369, 1.413, 7.988], [4.37, 0.25, 5.626], [5.246, 5.446, 11.442], [9.456, 5.36, 5.33], [1.714, 7.369, 12.001], [3.315, 7.041, 8.631], [1.133, 8.858, 11.976], [6.588, 0.226, 11.72], [8.207, 6.273, 7.477], [3.06, 4.377, 6.384], [7.349, 2.369, 7.073], [9.556, 4.003, 20.904], [9.846, 5.196, 24.618], [6.349, 8.003, 24.674], [8.194, 7.262, 20.17], [1.099, 9.154, 24.243], [9.848, 10.446, 24.62], [8.096, 3.904, 24.247], [7.074, 8.968, 19.88], [1.098, 7.684, 22.852], [1.096, 5.16, 22.66], [2.846, 5.197, 24.614], [1.785, 9.431, 20.24], [7.467, 9.469, 17.007], [2.848, 1.321, 23.144], [7.729, 1.832, 15.924], [8.1, 9.153, 24.247], [6.344, 2.754, 24.675], [6.347, 1.317, 23.149], [1.097, 3.904, 24.242], [8.095, 2.433, 22.861], [10.443, 7.162, 18.774], [2.848, 6.571, 23.144], [8.314, 10.461, 20.385], [4.606, 10.41, 22.662], [6.362, 1.116, 20.986], [2.848, 8.007, 24.67], [4.603, 5.161, 22.662], [4.598, 3.904, 24.244], [2.86, 1.151, 21.02], [9.864, 10.488, 18.921], [1.066, 7.684, 20.412], [8.098, 7.684, 22.858], [1.671, 1.596, 18.537], [1.884, 5.221, 18.263], [8.097, 5.157, 22.664], [3.491, 1.267, 17.528], [1.009, 3.331, 17.617], [4.519, 0.17, 20.449], [4.6, 7.685, 22.856], [9.845, 1.318, 23.147], [4.99, 3.972, 20.19], [9.764, 1.517, 21.062], [6.023, 3.424, 17.558], [7.921, 3.942, 19.981], [8.097, 10.408, 22.664], [8.716, 0.396, 17.25], [6.347, 5.194, 24.621], [9.575, 8.692, 20.785], [2.767, 6.632, 20.987], [5.022, 1.146, 16.205], [1.096, 10.41, 22.66], [8.089, 6.128, 16.387], [9.851, 8.006, 24.67], [4.629, 5.821, 20.437], [4.601, 9.154, 24.245], [1.095, 2.433, 22.853], [0.98, 0.702, 20.175], [2.395, 10.247, 16.74], [6.428, 6.564, 21.006], [9.815, 6.088, 20.995], [6.349, 6.568, 23.148], [4.598, 2.435, 22.855], [9.847, 6.569, 23.146], [6.348, 10.444, 24.623], [2.849, 10.447, 24.613], [7.646, 1.2, 18.806], [2.846, 2.757, 24.668], [0.321, 6.28, 14.327], [6.377, 2.746, 19.503], [4.361, 9.6, 18.82], [9.848, 2.756, 24.672], [0.226, 3.606, 19.462], [1.068, 7.861, 16.161], [5.894, 8.256, 17.815], [10.251, 8.453, 14.937], [1.398, 5.095, 14.567], [2.475, 5.643, 15.756], [9.98, 2.17, 16.844], [5.43, 3.59, 15.079], [0.062, 8.871, 13.25], [2.971, 3.101, 16.972], [9.292, 2.947, 15.294], [6.205, 6.329, 16.191], [4.776, 6.327, 18.561], [8.816, 7.604, 15.235], [9.943, 9.892, 15.676], [4.037, 8.082, 16.332], [2.588, 8.58, 16.938], [2.275, 7.75, 18.388], [4.451, 5.102, 16.761], [6.088, 2.471, 16.069], [9.193, 2.179, 13.882], [0.895, 6.396, 17.575], [10.168, 5.369, 16.998], [0.602, 3.648, 15.256], [8.352, 4.37, 15.354], [4.65, 1.628, 19.084], [7.84, 6.77, 18.286]]}, "structure_after_r2SCAN": {"cell_angstrom": [10.5, 10.5, 30.0], "elements": "Si Si Si O O O O O Si O O O O O O O O O Si O Si O O O Si O O O O O Si O Si O O Si Si O Si Si Si O O O Si O O O Si O O Si O Si Si O O O O O O O O Si O O O Si Si O Si Si Hf O O Hf Hf O Hf O O O O O O Hf O Hf O Hf Hf O O Hf Hf O O O O Hf O O Hf O O O O Hf Hf Hf O Hf O O O O O Hf O O O O O Hf O Hf Hf O Hf O O O Hf O Hf O O O O O Hf O O O O Y V V O O O O O V O O O O O V O Y V O V O O O O O", "tags": "10100011001001011011010010101011010110001111011001101101000110010101100012212221222112122222121212221112112111221111212111212122111122222121112111111111111111111111111111", "positions_angstrom": [[5.75, 7.762, 11.392], [5.356, 6.507, 5.945], [5.527, 1.624, 9.268], [4.18, 5.397, 5.784], [1.628, 4.806, 5.712], [1.114, 8.47, 7.879], [4.655, 2.469, 10.323], [5.008, 4.075, 12.275], [8.049, 5.33, 6.156], [6.78, 2.412, 8.609], [0.368, 1.485, 12.467], [6.089, 2.103, 6.092], [2.906, 4.525, 8.008], [3.064, 2.106, 12.422], [0.042, 10.028, 6.08], [8.064, 0.582, 12.142], [6.638, 6.331, 11.441], [6.75, 5.894, 5.351], [3.271, 5.516, 9.221], [6.217, 9.154, 12.101], [1.043, 8.726, 6.286], [5.484, 8.131, 9.839], [2.514, 9.02, 5.727], [9.442, 9.755, 8.413], [0.44, 1.816, 9.547], [4.476, 9.098, 7.631], [4.448, 6.881, 11.98], [7.927, 3.803, 6.665], [2.156, 10.075, 12.284], [8.487, 1.21, 6.862], [9.725, 4.201, 10.697], [1.804, 1.284, 10.258], [0.017, 8.71, 9.036], [10.434, 5.333, 11.614], [3.513, 2.834, 6.071], [1.861, 1.136, 11.88], [9.313, 1.613, 11.846], [0.571, 7.324, 5.626], [4.574, 1.642, 6.444], [4.758, 7.742, 8.465], [4.57, 2.516, 11.931], [8.876, 3.188, 11.622], [6.178, 0.404, 10.139], [5.591, 1.359, 12.502], [0.358, 5.767, 6.065], [0.358, 3.405, 9.841], [0.522, 9.187, 10.511], [5.62, 6.753, 7.527], [9.351, 6.058, 8.591], [2.2, 5.404, 10.405], [8.806, 4.945, 9.612], [4.083, 9.208, 6.05], [4.714, 5.202, 9.918], [1.466, 5.826, 11.757], [9.804, 0.37, 7.284], [9.714, 7.369, 9.415], [4.896, 7.964, 5.325], [0.142, 5.61, 7.686], [4.504, 1.344, 8.049], [9.645, 1.182, 10.285], [2.066, 5.008, 13.055], [0.369, 1.413, 7.988], [4.37, 0.25, 5.626], [5.202, 5.467, 11.455], [9.456, 5.36, 5.33], [1.634, 7.4, 12.029], [3.315, 7.041, 8.631], [1.06, 8.895, 12.017], [6.531, 0.241, 11.724], [8.207, 6.273, 7.477], [3.06, 4.377, 6.384], [7.349, 2.369, 7.073], [9.06, 4.015, 20.764], [9.195, 5.23, 24.458], [5.699, 8.037, 24.514], [7.605, 7.28, 20.075], [0.449, 9.188, 24.083], [9.197, 10.48, 24.46], [7.446, 3.937, 24.087], [6.48, 8.991, 19.697], [0.447, 7.718, 22.692], [0.446, 5.193, 22.5], [2.196, 5.23, 24.454], [1.334, 9.744, 20.054], [7.092, 9.541, 16.841], [2.197, 1.354, 22.984], [7.367, 1.946, 15.785], [7.449, 9.187, 24.087], [5.694, 2.787, 24.515], [5.696, 1.351, 22.989], [0.446, 3.938, 24.082], [7.445, 2.466, 22.701], [9.969, 7.282, 18.709], [2.198, 6.604, 22.984], [7.74, 10.473, 20.234], [3.955, 10.443, 22.502], [5.657, 1.125, 20.825], [2.198, 8.04, 24.51], [3.952, 5.194, 22.502], [3.947, 3.938, 24.084], [2.281, 1.396, 20.855], [9.383, 10.597, 18.806], [0.591, 7.976, 20.265], [7.448, 7.717, 22.698], [1.261, 1.622, 18.218], [1.423, 5.292, 18.285], [7.446, 5.19, 22.504], [3.042, 1.354, 17.18], [0.666, 3.482, 17.512], [3.767, 0.254, 20.264], [3.95, 7.718, 22.696], [9.195, 1.352, 22.987], [4.443, 3.986, 20.015], [9.11, 1.57, 20.922], [5.583, 3.468, 17.428], [7.454, 3.887, 19.802], [7.446, 10.441, 22.504], [8.292, 0.5, 17.098], [5.696, 5.228, 24.461], [8.977, 8.76, 20.624], [2.183, 6.753, 20.861], [4.667, 1.258, 15.97], [0.445, 10.443, 22.5], [7.811, 6.252, 16.247], [9.2, 8.039, 24.51], [4.019, 5.836, 20.253], [3.951, 9.188, 24.085], [0.445, 2.467, 22.693], [0.381, 1.044, 19.906], [2.066, 10.298, 16.337], [5.789, 6.596, 20.855], [9.166, 6.08, 20.836], [5.698, 6.601, 22.988], [3.948, 2.468, 22.695], [9.196, 6.602, 22.986], [5.698, 10.478, 24.463], [2.198, 10.48, 24.453], [7.108, 1.207, 18.666], [2.195, 2.79, 24.508], [0.069, 6.349, 14.254], [5.833, 2.746, 19.366], [3.606, 9.655, 18.416], [9.197, 2.789, 24.512], [-0.12, 3.37, 19.484], [0.751, 8.017, 16.244], [5.582, 8.245, 17.6], [10.077, 8.621, 15.006], [1.132, 5.188, 14.547], [2.114, 5.778, 15.79], [9.516, 2.37, 16.859], [5.099, 3.742, 14.942], [0.019, 8.962, 13.314], [2.591, 3.246, 16.798], [8.986, 3.081, 15.258], [5.905, 6.486, 16.04], [4.369, 6.373, 18.416], [8.628, 7.741, 15.203], [9.656, 10.08, 15.676], [3.632, 8.057, 16.317], [2.478, 8.846, 17.178], [1.808, 7.791, 18.461], [4.144, 5.222, 16.561], [5.729, 2.582, 15.908], [9.034, 2.229, 13.905], [0.521, 6.561, 17.562], [9.79, 5.514, 16.953], [0.273, 3.768, 15.288], [8.005, 4.502, 15.229], [4.127, 1.582, 18.846], [7.408, 6.817, 18.17]]}, "run_times": ["melt and quench of 2 cells with the learned potential PET-MAD, 64 runs (170 atoms): 2,615 to 6,395 s each on 4 vCPUs (AMD EPYC, Intel Xeon).", "r²SCAN relaxation, 128 runs (170 atoms): 99 to 728 s each on 16 vCPUs (AMD EPYC, Intel Xeon).", "HSE06 single point, 4 runs (170 atoms): 606 to 1,028 s each on 16 vCPUs (AMD EPYC, Intel Xeon)."]}